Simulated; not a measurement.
{"film": "amorphous In–Ga–Zn oxide (In:Ga:Zn = 5:1:3)", "defect": "an oxygen vacancy", "method": "Plane-wave PAW DFT in VASP 6.6.1, with the potentials In_d, Ga_d_GW, Zn, O and H, at 450 eV, in a periodic amorphous cell of about 72 metal atoms, made self-consistent at the one k-point (¼, ¼, ¼). Each run begins with a rough one in PBEsol, which in a charged cell gives a BRMIX warning, as it starts from neutral atoms. Every run is a single point at a structure that r²SCAN relaxed in our DFT code, in a cell that a learned potential had quenched. A defect's structure is a minimum from a search about one site. It needn't be the lowest there, nor its charge the stable one. The cell has one defect for about 100 O, and a uniform background cancels any charge. Its O are matched to the perfect film's by the least movement, which also names any vacant site, and a distance from the defect is from the nearest of that site and its H. r²SCAN and LAK are meta-GGAs, and HSE06 is a screened hybrid. A quadrupole coupling, as NMR sees it, is C_Q = eQV_zz/h, where V_zz is the largest principal value in size of the electric field gradient at the nucleus, with the atoms at rest and no spin. η is that tensor's asymmetry, from 0 to 1, and near 1 the sign of C_Q means little. Q is 2.85783 for ²H, −25.58 for ¹⁷O, 772 for ¹¹⁵In, 107 for ⁷¹Ga and 122 for ⁶⁷Zn, in mb (Pyykkö, Mol. Phys. 116, 1328, 2018), the last good to 8%. The cores are frozen, so their polarisation is left out. The atoms described are any H, any hydroxyl's O, the nearest metal to any H on metal and, where electrons are trapped, the nearby metal or pair of metals whose spheres gain most s electrons in r²SCAN. Beside an H, those must also match the metals that hold the electrons in our DFT code. If that leaves no O or no metal, the most changed one is added, which is that within 4 Å whose 1s level the defect moves most, up or down. In, Ga and Zn count as bonded to O within 2.65, 2.35 and 2.5 Å, and to H within 2.45, 2.2 and 2.25, and H to O within 1.3.", "film's_making": "The film is modelled by 6 cubic, periodic and stoichiometric cells of 168 atoms, with no surface and no hydrogen of their own. A learned potential cooled each from a melt, at 10 K/ps from 1,900 to 700 K, at no pressure. 2 more of this film's cells were dropped for beginning to crystallise. r²SCAN relaxed the cells to zero pressure, though a cube keeps a shear stress of about 1 GPa, and aged them: it put a vacancy (neutral, and +2) or a proton at each O, or a hydride beside each metal atom, relaxed, undid that and relaxed again, and kept any form that was over 0.04 eV lower with no O–O or metal–metal bond. A wider search can still find lower ones. A sputtered or ALD film isn't made so, and its structure may differ.", "known_errors": "Against PySCF's r²SCAN with all electrons in 11 small molecules, the gradients at In, Ga and Zn were on average 10 to 12% too small with the usual potentials, and 2 to 4% with semicore ones, which free the next s and p shells. With either they were about 4% too small at O, and 3% too large at H. In four cells of amorphous InGaZnO₄, semicore potentials raised In's by 10%, Ga's by 9% and Zn's by 4%. No value here is corrected for that. In five defects' cells with the usual potentials, a cutoff of 600 eV or four k-points moved an element's in r²SCAN by under 1% on average. No larger cell was tried, and no second code has repeated a film.", "lab_check": "Against seven measured couplings of Zn, Ga and O in crystalline oxides and hydroxides, r²SCAN's median miss was 20%, which misses our bar of 15%, LAK's 20% and HSE06's 18%. r²SCAN's were 20 to 26% too small at three Ga, 43% at the one Zn, and up to 17% too large at three O. With semicore potentials, which we tried afterwards, its median miss was 18%. We found none at In or H, or in a film.", "series": "Quadrupole couplings: oxygen vacancies in amorphous In–Ga–Zn oxide (In:Ga:Zn = 5:1:3)", "cell": {"name": "cell 2, site 135", "atoms_with_no_defect": "In40 Ga8 Zn24 O96", "side_Å": 12.97, "film's_density_g/cm³": 6.31}, "charge": "+2", "metals_about_the_vacant_site_in_the_perfect_film": "In3Zn", "atoms_within_4_Å_of_the_defect_or_described_below,_by_their_numbers_in_this_cell,_xyz_in_Å": "the vacant site: 0.00 0.00 0.00; O 142: 1.14 1.42 -0.65; Zn 69: 0.47 0.03 2.06; In 26: -0.59 2.40 0.02; O 119: 1.01 -1.96 1.22; O 154: -1.68 -0.75 1.86; In 5: 0.99 0.67 -2.50; O 91: -0.39 1.94 2.04; O 102: 2.37 0.46 1.54; In 32: -1.03 -2.50 0.96; O 120: -2.41 1.47 -0.54; Zn 68: -3.01 0.45 1.00; O 132: 0.40 -1.29 -2.93; O 138: -0.85 1.51 -2.81; In 35: 2.96 -1.40 0.68; O 115: 2.96 -1.13 -1.39; O 163: -1.12 -3.19 -1.00; In 11: 2.95 2.09 0.12; O 110: 0.18 -0.37 3.94; Zn 48: 1.97 -2.42 -2.47; O 84: -2.89 -1.21 -2.45", "about_this_form": ["A wider search in r²SCAN has since found a lower form at this site and charge.", "The film doesn't go back once this defect is undone, so its changes include a lasting rearrangement."], "nuclei": [{"nucleus": "¹⁷O of atom 115", "is": "the most changed O within 4 Å", "neighbours_(and_how_many_O_each_metal_has)": "Ga at 1.84 Å (4 O), Zn at 1.94 Å (4 O), In at 2.08 Å (5 O)", "from_the_defect_Å": 3.46, "in_the_perfect_film": "Ga at 1.87 Å (4 O), Zn at 2.00 Å (4 O), In at 2.15 Å (5 O), In at 2.43 Å (6 O)", "moved_from_there_Å": 0.16, "in_the_perfect_film_in_r²SCAN": {"C_Q_MHz": 1.92, "η": 0.86}, "C_Q_MHz": {"r²SCAN": 3.35, "LAK": 3.03, "HSE06": 3.6}, "η": {"r²SCAN": 0.11, "LAK": 0.16, "HSE06": 0.09}}, {"nucleus": "⁶⁷Zn of atom 48", "is": "the most changed metal within 4 Å", "neighbours": "O at 1.89, 1.94, 1.99 and 2.02 Å; nearest metal Ga at 3.05 Å", "from_the_defect_Å": 3.98, "in_the_perfect_film": "O at 1.87, 2.00, 2.00 and 2.00 Å; nearest metal Ga at 2.99 Å", "moved_from_there_Å": 0.06, "in_the_perfect_film_in_r²SCAN": {"C_Q_MHz": -21.9, "η": 0.43}, "C_Q_MHz": {"r²SCAN": -18.3, "LAK": -18.7, "HSE06": -19.2}, "η": {"r²SCAN": 0.94, "LAK": 0.94, "HSE06": 0.9}}], "other_atoms_within_4_Å": {"columns": "the atom (and its neighbours), its distance from the defect in Å, C_Q in MHz in the perfect film in r²SCAN, the same here in r²SCAN, LAK and HSE06, and η here in r²SCAN", "rows": ["O 142 (In3, was In3Zn) 1.94 3.81 5.60 5.23 5.86 0.12", "Zn 69 (5 O, was 4 O) 2.12 23.7 -14.8 -15.2 -15.2 0.91", "In 26 (5 O, was 6 O) 2.47 112 215 211 227 0.57", "O 119 (In3Zn, was In3) 2.52 4.28 3.32 3.00 3.59 0.74", "O 154 (In2Zn2, was In3Zn) 2.61 1.76 2.38 2.27 2.52 0.53", "In 5 (4 O, was 6 O) 2.77 -253 -293 -288 -309 0.25", "O 91 (InZn3) 2.85 2.56 -1.96 -1.80 -2.13 0.92", "O 102 (In3Zn) 2.86 1.19 1.19 1.11 1.25 0.66", "In 32 (5 O) 2.87 117 -113 -112 -120 0.42", "O 120 (In3Zn) 2.88 2.18 -3.15 -2.98 -3.34 0.84", "Zn 68 (4 O) 3.20 16.8 -7.9 -8.0 -8.1 0.77", "O 132 (In3Zn) 3.23 -2.31 -2.50 -2.26 -2.68 0.67", "O 138 (In2Zn, was In3Zn) 3.30 3.70 4.81 4.48 5.06 0.74", "In 35 (5 O) 3.34 -177 55 55 56 0.49", "O 163 (In3Zn) 3.53 -2.10 -3.16 -2.90 -3.37 0.55", "In 11 (6 O) 3.61 -336 -309 -307 -325 0.55", "O 110 (In2Zn2) 3.96 3.02 1.31 1.19 1.41 0.79", "O 84 (In3) 3.98 4.78 4.82 4.31 5.17 0.32"]}, "run_times": ["r²SCAN ground state, with core levels and field gradients, in VASP, 2 runs (167 to 168 atoms): 577 to 593 s each on 16 vCPUs (AMD EPYC, Intel Xeon).", "LAK ground state, with core levels and field gradients, in VASP (167 atoms): 995 s on 16 vCPUs (AMD EPYC).", "HSE06 ground state, with core levels and field gradients, in VASP (167 atoms): 2,940 s on 16 vCPUs (Intel Xeon)."]}